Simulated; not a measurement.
{"formula": "Mg14NiSn", "space_group": "P-6m2", "property": "plasma frequency and Fermi velocity", "method": {"name": "r²SCAN", "program": "The DFT code and BoltzTraP2 26.3.1", "known_error": "In our tests on 28 metals, its plasma frequencies missed the measured ones by 13% in the median and were mostly too high, most of all in the magnets Fe and FeSn, at 1.7 and 2.6 times the measured."}, "notes": ["BoltzTraP2 interpolated the bands from 850 irreducible k-points. The sums over the Fermi surface are at 300 K, without spin–orbit coupling. The plasma frequency is Drude's, unscreened. All electrons are taken to have one mean free path λ, which isn't calculated. Correlations that make electrons heavier are left out."], "values": {"plasma_frequency_eV": 4.45, "rms_fermi_velocity_1e5_m_per_s": 7.1, "resistivity_times_mean_free_path_1e-16_ohm_m2": 18.5, "lowest_plasma_frequency_eV": 4.37, "highest_plasma_frequency_eV": 4.62, "resistivity_times_mean_free_path_along_best_axis_1e-16_ohm_m2": 16.8, "resistivity_times_mean_free_path_along_worst_axis_1e-16_ohm_m2": 19.6}, "structure": {"cell": {"a": 6.249, "c": 10.006}, "sites": [["Mg", "2g", 0, 0, 0.252], ["Mg", "3j", 0.836, 0.164, 0], ["Mg", "3k", 0.8322, 0.1678, 0.5], ["Mg", "6n", 0.4955, 0.5045, 0.2359], ["Ni", "1c", "1/3", "2/3", 0], ["Sn", "1d", "1/3", "2/3", 0.5]], "relaxed_in": "r²SCAN", "starting_structure": "a calculated one from the Alexandria database"}, "ground_state": {"method": "r²SCAN", "program": "dft", "energy_above_hull_meV_per_atom": 76, "magnetic_order": "none"}, "notes_on_the_results": {"notes": ["The plasma frequency is 4.37 eV in the ab plane and 4.62 along c, with a root mean square of 4.45. On their own k-mesh, these sums have 0.32 states per eV and atom at the Fermi level.", "The resistivity times λ is 19.6 × 10⁻¹⁶ Ω m² in the ab plane and 16.8 along c, with a harmonic mean of 18.5."]}, "run_times": {"this_property": ["r²SCAN single point with band energies, 9 runs (16 atoms, 196 k-points): from 20 s (bands at 30 k-points) to 2.0 min (bands at 850 k-points) on 16 vCPUs (Intel Xeon), summing to 8.1 min.", "BoltzTraP2, band interpolation and Boltzmann transport, 5 runs (16 atoms, 11 bands): from 8 s (30 irreducible k-points) to 15 s (850 irreducible k-points) on 4 vCPUs (AMD EPYC), summing to 52 s.", "Together these used 2.2 vCPU-hours."]}}